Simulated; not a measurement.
{"film": "amorphous InGaZnO₄", "defect": "one added H", "series": "Added H atoms in amorphous InGaZnO₄, from site to site", "method": "Plane-wave PAW DFT in our DFT code, at the one k-point (¼, ¼, ¼) and at the film's own fixed lattice. r²SCAN found the structures, with the middle of a smooth cutoff at 330 eV in the searches and then at 540 eV. HSE06, DD-PBE0 and HISS are single points at those structures, at 510 eV. DD-PBE0 has 1/ε∞ = 0.276 of exact exchange, by the film's calculated ε∞, and HISS is a double range-separated hybrid. An even number of electrons was relaxed without spin, and then tested for a lower magnetic state in r²SCAN, but in the hybrids only at saddles with a narrow gap. \"HSE06, relaxed\" is no single point, but has each structure converged again in HSE06. At each charge DFT relaxed starting structures about the site, and for a full shell that stayed there a learned potential proposed more. The lowest form at the site was taken, which needn't be the lowest in the cell. Where hops were searched, it then settled, step by step, into any lower minimum that it reaches with its electrons kept, either over less than 0.2 eV or, if that minimum is no hop away, by a way no higher than its lowest hop. Values are for the settled form unless they say otherwise. H was searched throughout one sphere, of radius 3.5 Å about an O, so its forms lie at different places. At +1 it's a hydroxyl. At −1 it was searched as H⁻ on metal, and separately as a hydroxyl beside two electrons that metals trap within 4.2 Å of the H, and a level takes the lower of those in each method unless it says otherwise. That second search mostly began by drawing two metals together as the O between them made way. It had no learned potential, hops or settling, so how fast its form arises is unknown, and charge 0 wasn't started from it. A hop moves an O or H by over 1.5 Å to another site, or changes what an H is bonded to. It keeps any trapped electrons at every minimum and saddle on its way, and in r²SCAN has a barrier back of at least 0.15 eV. Its barrier is r²SCAN's highest saddle over the start, with no zero-point energy or correction for images. Where it has several, those within 0.1 eV of that one were tested too, and some lower ones, as where its prefactor is large. Its rate adds the waiting time over any of them that lengthens the wait by a quarter or more in some method. An untested one may still be the slowest. A rate is along that one way, and counts no time in any minimum but the start. A hop's end may fall further. A single hop may be undone, so these aren't the activation energies of diffusion. Climbing-image nudged elastic bands (NEBs) ran towards the likeliest neighbouring minima. A saddle was sought at each hump, and any that converged was relaxed down both sides, until saddles, or NEBs with no hump, joined the two ends, or a few rounds had run. The lowest hops found are given, with each sort of end in turn. Rates are from harmonic transition-state theory with quantum modes and no thermal expansion, times Skodje and Truhlar's tunnelling factor for a parabolic barrier. A prefactor is one saddle's rate divided by exp(−barrier/kT), so it includes the zero-point energy, which the barrier leaves out. Every method's rate has r²SCAN's prefactor, in which any other mode within 15 cm⁻¹ of zero counts as 15. The modes are the whole cell's, at the lower cutoff. Structures and charges are r²SCAN's. In, Ga and Zn count as bonded to O within 2.65, 2.35 and 2.5 Å, and to H within 2.45, 2.2 and 2.25. A bond to O is broken or made if it passes that by 0.15 Å on both sides. Coordinates are in Å from the O, the vacant site, the H or the middle of two H.", "film's_making": "The film is modelled by 8 cubic, periodic and stoichiometric cells of 168 atoms, with no surface and no hydrogen of their own. A learned potential cooled each from a melt, at 10 K/ps from 1,900 to 700 K, at no pressure. r²SCAN relaxed the cells to zero pressure, though a cube keeps a shear stress of about 1 GPa, and aged them: it put a vacancy (neutral, and +2) or a proton at each O, or a hydride beside each metal atom, relaxed, undid that and relaxed again, and kept any form that was over 0.04 eV lower with no O–O or metal–metal bond. A wider search can still find lower ones. A sputtered or ALD film isn't made so, and its structure may differ.", "known_errors": "At 34 sites r²SCAN's search was repeated with twice the effort and another seed. Of their 50 lowest barriers, 37 stayed within 0.05 eV. The rest moved by a median of 24%, and three several-fold, mostly as the defect began in another form. At the full cutoff and with opposite finite differences, 12 hops' r²SCAN prefactors moved by 0.08 of a decade (root mean square; 20%), but the harmonic approximation itself wasn't tested. Converged again in cells eight times as large, in r²SCAN at the lower cutoff, 61 barriers moved by 0.10 eV (root mean square; 12% of their mean), and most where the defect rearranges the film widely. Nine more had saddles whose filled level lay over r²SCAN's conduction edge or within 0.3 eV of it, and at least four of those ionised. Even with their electrons kept at the defect, the nine fell by 25% on average (17% in HSE06 at those structures), and two by over 75%. At the same structures, 31 r²SCAN barriers differed in VASP by 0.05 eV (root mean square; 6%). Against the RPA at the same structures, 36 barriers of defects with H were on average 12% lower in r²SCAN, and 7 to 8% in HSE06 and DD-PBE0, while HISS's scattered by 12%. For 24 of bare vacancies, the root mean square difference was 5% in HSE06 and DD-PBE0, 10% in r²SCAN and 14% in HISS. ", "lab_check": "We found no measurement of single hops in a film, or of H⁻'s, so only H⁺'s long-range diffusion was tested. For H⁺ in crystalline In₂O₃, HSE06's diffusivity at 450 °C was 6 times the measured one, within our bar of 30 times, but its activation energy was 44% (0.21 eV) too high, which misses our bar of 25%. In amorphous InGaZnO₄, HSE06's diffusivity (a geometric mean of eight cells) was off from four measured ones by a factor of 12 (from the logarithms' root mean square), within the bar of 30, being about 12 times too low at 100 °C and 19 times too high at 400. Its activation energy was 54% (0.44 eV) over the slope through those four, which misses the bar of 25%, and the other methods' were 46 to 68% over. The search was widened after the first comparison, in which HSE06 had a factor of 14 and 61%. The four are from one study, by way of a later paper's figure, of films rich in H whose ratio we took to be 1:1:1, and don't lie on one line: deuterium's slope up to 200 °C is 0.89 eV, and H's from 300 °C is 1.29. In crystalline ZnO, where we set no bar as measured slopes disagree, HSE06's diffusivity at 300 °C was about 85 times two measured ones, which traps may lower. Models of films' anneals and transistors' drift that were built on like calculations have missed their tests against measurements.", "cell": {"atoms": "In24 Ga24 Zn24 O96", "side_Å": 12.75, "film's_density_g/cm³": 5.84}, "site": "cell 6, site 73, an O that was chosen at random, apart from its cell's others", "charges": [{"charge": "+1", "start": {"hydrogen_is": "a hydroxyl", "hydrogen": [{"nearest_O_Å": 0.991, "next_O_Å": 1.84, "between_those_O_Å": 2.79, "nearest_O's_metals": "In at 2.15 Å (6 O), In at 2.25 Å (6 O), In at 2.51 Å (6 O)", "Bader_charge_e": 0.61}]}, "search": "18 relaxations at neighbouring places, 34 NEBs and 36 saddles", "hops": [{"hop": "the proton moves to another O", "saddles_on_the_way": 2, "at_the_highest": "H turns on its O", "H_moves_Å": [3.87], "film's_change": {"furthest_move": "O by 0.95 Å", "move_over_0.5_Å": "2 O", "bonds_broken": "1 Zn–O", "bonds_made": "1 Zn–O"}, "saddle": {"its_unstable_mode_moves_most": "H", "hydrogen": [{"nearest_O_Å": 0.969, "next_O_Å": 2.06, "between_those_O_Å": 2.84, "nearest_O's_metals": "In at 2.13 Å (6 O), In at 2.18 Å (6 O)", "Bader_charge_e": 0.55}], "atoms_within_3.5_Å_of_the_moving_H_xyz": "H 0.00 0.00 0.00; O -0.81 -0.43 -0.31; O 0.45 1.57 1.25; O 1.77 -1.19 0.83; In -0.22 -2.12 0.93; In 0.55 2.13 -0.81; In -0.69 -0.61 -2.44; Zn 2.02 0.43 1.79; Ga -1.05 1.23 2.32; O -1.22 -0.60 2.55; O 2.33 1.11 -1.31; O 1.24 -1.55 -2.28; O -0.03 1.43 -2.70; O -1.29 3.09 -0.71", "imaginary_wavenumber_cm⁻¹": 284}, "end": {"hydrogen_is": "a hydroxyl", "hydrogen": [{"nearest_O_Å": 1.007, "next_O_Å": 1.62, "between_those_O_Å": 2.6, "nearest_O's_metals": "Zn at 1.99 Å (4 O), In at 2.14 Å (5 O), In at 2.44 Å (6 O)", "Bader_charge_e": 0.62}]}, "end_over_the_start_eV": {"r²SCAN": 0.1, "HSE06": 0.14, "DD-PBE0": 0.15, "HISS": 0.23, "HSE06, relaxed": 0.14}, "barrier_eV": {"r²SCAN": 0.68, "HSE06": 0.69, "DD-PBE0": 0.69, "HISS": 0.74, "HSE06, relaxed": 0.69}, "barrier's_range_across_methods": {"eV": 0.06, "percent_of_their_mean": 8}, "zero-point_change_eV": -0.02, "other_saddles_that_slow_it": [{"over_r²SCAN's_highest_eV": {"r²SCAN": -0.02, "HSE06": 0.02, "DD-PBE0": 0.03, "HISS": 0.06}, "imaginary_wavenumber_cm⁻¹": 1064, "zero-point_change_eV": -0.13, "prefactor_THz": {"100 °C": 190.0, "250 °C": 53.0, "400 °C": 27.0}}], "rates": {"100 °C": {"prefactor_THz": 4.5, "log10_of_the_rate_per_second": {"r²SCAN": 3.5, "HSE06": 3.4, "DD-PBE0": 3.3, "HISS": 2.6, "HSE06, relaxed": 3.3}, "range_in_decades": 0.8, "H's_rate_over_D's": 1.2}, "250 °C": {"prefactor_THz": 4.6, "log10_of_the_rate_per_second": {"r²SCAN": 6.1, "HSE06": 6.0, "DD-PBE0": 5.9, "HISS": 5.4, "HSE06, relaxed": 6.0}, "range_in_decades": 0.7, "H's_rate_over_D's": 1.3}, "400 °C": {"prefactor_THz": 4.8, "log10_of_the_rate_per_second": {"r²SCAN": 7.5, "HSE06": 7.4, "DD-PBE0": 7.4, "HISS": 7.0, "HSE06, relaxed": 7.4}, "range_in_decades": 0.6, "H's_rate_over_D's": 1.3}}, "notes": ["Its rates, and H's over D's (in r²SCAN), count the other saddle given too, while the barrier and the prefactor beside them are those of r²SCAN's highest alone. A height over it is from single points at both saddles, as the search left them, with spin tested only at a narrow gap. Relaxed HSE06 takes HSE06's."]}, {"hop": "the proton moves to another O", "saddles_on_the_way": 2, "H_moves_Å": [3.7], "film's_change": {"furthest_move": "O by 0.92 Å", "move_over_0.5_Å": "1 O", "bonds_made": "1 Zn–O"}, "saddle": {"its_unstable_mode_moves_most": "H", "hydrogen": [{"nearest_O_Å": 1.178, "next_O_Å": 1.3, "between_those_O_Å": 2.42, "nearest_O's_metals": "Ga at 1.87 Å (4 O), Ga at 1.90 Å (4 O), In at 2.43 Å (6 O)", "Bader_charge_e": 0.61}], "atoms_within_3.5_Å_of_the_moving_H_xyz": "H 0.00 0.00 0.00; O 0.59 -0.46 -0.91; O -0.96 0.63 0.61; In -1.60 0.49 -1.38; O 1.18 -0.12 2.09; Ga 2.12 0.61 -1.04; In -0.88 -0.92 2.12; Ga -0.03 -1.98 -1.85; O 1.68 2.17 -0.19; O -1.82 -1.63 -1.36; O -0.69 -2.62 0.88; In -0.24 2.80 0.49; O -0.75 2.47 -1.59", "imaginary_wavenumber_cm⁻¹": 896}, "end": {"hydrogen_is": "a hydroxyl", "hydrogen": [{"nearest_O_Å": 0.978, "next_O_Å": 2.17, "between_those_O_Å": 3.01, "nearest_O's_metals": "Ga at 1.93 Å (4 O), Ga at 1.97 Å (4 O), In at 2.44 Å (6 O)", "Bader_charge_e": 0.61}]}, "end_over_the_start_eV": {"r²SCAN": 0.54, "HSE06": 0.61, "DD-PBE0": 0.62, "HISS": 0.71, "HSE06, relaxed": 0.6}, "barrier_eV": {"r²SCAN": 0.96, "HSE06": 0.97, "DD-PBE0": 0.98, "HISS": 1.04, "HSE06, relaxed": 0.98}, "barrier's_range_across_methods": {"eV": 0.08, "percent_of_their_mean": 8}, "zero-point_change_eV": -0.11, "rates": {"100 °C": {"prefactor_THz": 150.0, "log10_of_the_rate_per_second": {"r²SCAN": 1.2, "HSE06": 1.0, "DD-PBE0": 0.9, "HISS": 0.1, "HSE06, relaxed": 1.0}, "range_in_decades": 1.1, "H's_rate_over_D's": 4.2}, "250 °C": {"prefactor_THz": 49.0, "log10_of_the_rate_per_second": {"r²SCAN": 4.4, "HSE06": 4.3, "DD-PBE0": 4.2, "HISS": 3.7, "HSE06, relaxed": 4.3}, "range_in_decades": 0.8, "H's_rate_over_D's": 2.7}, "400 °C": {"prefactor_THz": 28.0, "log10_of_the_rate_per_second": {"r²SCAN": 6.3, "HSE06": 6.2, "DD-PBE0": 6.1, "HISS": 5.6, "HSE06, relaxed": 6.1}, "range_in_decades": 0.6, "H's_rate_over_D's": 2.2}}}, {"hop": "the proton moves to another O", "saddles_on_the_way": 1, "H_moves_Å": [2.07], "film's_change": {"furthest_move": "O by 0.94 Å", "move_over_0.5_Å": "1 O", "bonds_broken": "1 In–O", "bonds_made": "1 Zn–O"}, "saddle": {"its_unstable_mode_moves_most": "H", "hydrogen": [{"nearest_O_Å": 1.234, "next_O_Å": 1.27, "between_those_O_Å": 2.48, "nearest_O's_metals": "Ga at 1.89 Å (4 O), Zn at 2.07 Å (4 O), In at 2.52 Å (6 O)", "Bader_charge_e": 0.6}], "atoms_within_3.5_Å_of_the_moving_H_xyz": "H 0.00 0.00 0.00; O -0.08 -0.07 1.23; O 0.45 0.00 -1.19; In 1.36 -1.79 -0.40; Ga 0.16 1.79 1.44; O 1.72 2.00 0.46; O -1.08 -2.58 -0.55; Zn 1.46 -0.69 2.46; O -1.33 2.63 0.84; In 1.66 2.09 -1.65; Ga -2.68 -1.56 -0.49; O -2.90 -0.91 1.21; O 3.21 -0.79 -0.24; In 0.44 -0.32 -3.36; O 1.71 -2.47 1.60; Zn 3.28 0.79 0.82", "imaginary_wavenumber_cm⁻¹": 1220}, "end": {"hydrogen_is": "a hydroxyl", "hydrogen": [{"nearest_O_Å": 0.971, "next_O_Å": 2.42, "between_those_O_Å": 3.06, "nearest_O's_metals": "Ga at 1.93 Å (4 O), Zn at 2.12 Å (4 O), In at 2.31 Å (6 O)", "Bader_charge_e": 0.6}]}, "end_over_the_start_eV": {"r²SCAN": 0.57, "HSE06": 0.62, "DD-PBE0": 0.63, "HISS": 0.72, "HSE06, relaxed": 0.61}, "barrier_eV": {"r²SCAN": 0.98, "HSE06": 1.04, "DD-PBE0": 1.08, "HISS": 1.23, "HSE06, relaxed": 1.04}, "barrier's_range_across_methods": {"eV": 0.26, "percent_of_their_mean": 24}, "zero-point_change_eV": -0.16, "rates": {"100 °C": {"prefactor_THz": 3400.0, "log10_of_the_rate_per_second": {"r²SCAN": 2.3, "HSE06": 1.4, "DD-PBE0": 1.0, "HISS": -1.1, "HSE06, relaxed": 1.5}, "range_in_decades": 3.4, "H's_rate_over_D's": 6.5}, "250 °C": {"prefactor_THz": 600.0, "log10_of_the_rate_per_second": {"r²SCAN": 5.4, "HSE06": 4.7, "DD-PBE0": 4.4, "HISS": 2.9, "HSE06, relaxed": 4.8}, "range_in_decades": 2.5, "H's_rate_over_D's": 3.4}, "400 °C": {"prefactor_THz": 270.0, "log10_of_the_rate_per_second": {"r²SCAN": 7.1, "HSE06": 6.6, "DD-PBE0": 6.4, "HISS": 5.2, "HSE06, relaxed": 6.6}, "range_in_decades": 1.9, "H's_rate_over_D's": 2.5}}}]}, {"charge": "−1", "start": {"hydrogen_is": "H on metal", "hydrogen": [{"nearest_O_Å": 2.432, "its_metals": "Zn at 1.70 Å (4 O), Ga at 1.86 Å (5 O)", "Bader_charge_e": -0.46}]}, "search": "22 relaxations at neighbouring places, 16 NEBs and 20 saddles", "ionising": "It can give electrons to the conduction band, as it becomes a hydroxyl. In r²SCAN the lowest such way found has its top 0.97 eV over the start. That is only an upper bound, and has no rate, since the band lies well over its true edge at this k-point.", "hops": [{"hop": "H moves among the metals", "saddles_on_the_way": 2, "H_moves_Å": [2.21], "film's_change": {"furthest_move": "O by 1.43 Å", "move_over_0.5_Å": "1 O and 2 Zn", "bonds_broken": "2 In–O and 1 Zn–O", "bonds_made": "1 Ga–O and 1 Zn–O"}, "saddle": {"its_unstable_mode_moves_most": "O", "hydrogen": [{"nearest_O_Å": 2.328, "its_metals": "Zn at 1.68 Å (4 O), In at 1.92 Å (6 O)", "Bader_charge_e": -0.44}], "moving_O's_metals": "Zn at 1.96 Å (4 O), Zn at 1.98 Å (5 O), In at 2.03 Å (5 O), In at 2.60 Å (6 O)", "atoms_within_3.5_Å_of_the_moving_O_xyz": "O 0.00 0.00 0.00; Zn 1.84 -0.45 0.51; Zn -0.23 1.65 1.08; In -1.69 -0.42 -1.04; O -1.96 0.47 1.63; In -0.53 -1.12 2.29; H 1.30 -1.42 1.77; O 1.61 1.16 1.89; O -1.01 1.32 -2.24; O -0.75 -2.42 -1.45; Ga 0.45 2.46 -1.77; O 0.43 3.05 -0.04; O 2.45 -1.91 -0.68; O -1.65 -2.61 1.21; Zn 1.10 -2.32 -2.17", "imaginary_wavenumber_cm⁻¹": 94}, "end": {"hydrogen_is": "H on metal", "hydrogen": [{"nearest_O_Å": 2.606, "its_metals": "Zn at 1.71 Å (4 O), In at 1.82 Å (5 O)", "Bader_charge_e": -0.44}]}, "end_over_the_start_eV": {"r²SCAN": -0.17, "HSE06": -0.22, "DD-PBE0": -0.23, "HISS": -0.26, "HSE06, relaxed": -0.22}, "barrier_eV": {"r²SCAN": 0.38, "HSE06": 0.37, "DD-PBE0": 0.36, "HISS": 0.33, "HSE06, relaxed": 0.37}, "barrier's_range_across_methods": {"eV": 0.06, "percent_of_their_mean": 16}, "zero-point_change_eV": 0.03, "rates": {"100 °C": {"prefactor_THz": 0.63, "log10_of_the_rate_per_second": {"r²SCAN": 6.6, "HSE06": 6.8, "DD-PBE0": 7.0, "HISS": 7.4, "HSE06, relaxed": 6.8}, "range_in_decades": 0.8, "H's_rate_over_D's": 1.0}, "250 °C": {"prefactor_THz": 0.76, "log10_of_the_rate_per_second": {"r²SCAN": 8.2, "HSE06": 8.3, "DD-PBE0": 8.4, "HISS": 8.7, "HSE06, relaxed": 8.3}, "range_in_decades": 0.5, "H's_rate_over_D's": 1.0}, "400 °C": {"prefactor_THz": 0.82, "log10_of_the_rate_per_second": {"r²SCAN": 9.1, "HSE06": 9.2, "DD-PBE0": 9.2, "HISS": 9.5, "HSE06, relaxed": 9.2}, "range_in_decades": 0.4, "H's_rate_over_D's": 1.0}}}, {"hop": "H moves among the metals", "saddles_on_the_way": 2, "at_the_highest": "a rearrangement on the way", "H_moves_Å": [1.72], "film's_change": {"furthest_move": "Zn by 0.99 Å", "move_over_0.5_Å": "1 Zn and 2 O", "bonds_broken": "2 In–O and 1 Zn–O", "bonds_made": "2 In–O and 1 Zn–O"}, "saddle": {"its_unstable_mode_moves_most": "H", "hydrogen": [{"nearest_O_Å": 2.442, "its_metals": "Ga at 1.79 Å (4 O)", "Bader_charge_e": -0.52}], "atoms_within_3.5_Å_of_the_moving_H_xyz": "H 0.00 0.00 0.00; Ga -0.78 -0.05 1.61; O 0.17 1.48 1.93; O -2.32 -0.61 0.64; Zn -0.63 1.44 -2.00; In 2.09 0.86 1.24; O -0.43 -1.91 1.90; O 2.68 0.14 -0.62; In -1.37 -2.41 -0.06; O 0.49 -2.64 -1.09; O -0.94 2.96 -0.68; Ga 0.03 -1.76 -2.73; O -1.77 -1.92 -2.02; O -0.18 0.07 -3.30; O 1.97 -0.62 2.75; O 2.06 2.81 -0.01", "imaginary_wavenumber_cm⁻¹": 131}, "end": {"hydrogen_is": "H on metal", "hydrogen": [{"nearest_O_Å": 2.441, "its_metals": "Ga at 1.74 Å (5 O), In at 2.08 Å (6 O)", "Bader_charge_e": -0.49}]}, "end_over_the_start_eV": {"r²SCAN": 0.43, "HSE06": 0.45, "DD-PBE0": 0.45, "HISS": 0.48, "HSE06, relaxed": 0.45}, "barrier_eV": {"r²SCAN": 0.59, "HSE06": 0.55, "DD-PBE0": 0.54, "HISS": 0.53, "HSE06, relaxed": 0.54}, "barrier's_range_across_methods": {"eV": 0.06, "percent_of_their_mean": 10}, "zero-point_change_eV": -0.01, "rates": {"100 °C": {"prefactor_THz": 2.4, "log10_of_the_rate_per_second": {"r²SCAN": 4.4, "HSE06": 5.0, "DD-PBE0": 5.1, "HISS": 5.2, "HSE06, relaxed": 5.2}, "range_in_decades": 0.8, "H's_rate_over_D's": 1.3}, "250 °C": {"prefactor_THz": 2.1, "log10_of_the_rate_per_second": {"r²SCAN": 6.6, "HSE06": 7.0, "DD-PBE0": 7.1, "HISS": 7.2, "HSE06, relaxed": 7.2}, "range_in_decades": 0.5, "H's_rate_over_D's": 1.2}, "400 °C": {"prefactor_THz": 2.0, "log10_of_the_rate_per_second": {"r²SCAN": 7.9, "HSE06": 8.2, "DD-PBE0": 8.3, "HISS": 8.3, "HSE06, relaxed": 8.3}, "range_in_decades": 0.4, "H's_rate_over_D's": 1.2}}}]}], "note_on_the_runs": "A run of rough relaxations has up to four, with the time of all and the steps of the longest.", "run_times": ["rough r²SCAN relaxations of a search, in our DFT code, 11 runs (169 atoms): 101 to 548 s each on 8 vCPUs (AMD EPYC, Intel Xeon).", "rough r²SCAN bands, with their saddles and descents, in our DFT code, 50 runs (169 atoms): 111 to 2,009 s each on 8 vCPUs (AMD EPYC, Intel Xeon).", "r²SCAN saddle search and single point, in our DFT code, 6 runs (169 atoms): 229 to 563 s each on 8 vCPUs (AMD EPYC).", "single points in HSE06, DD-PBE0, HISS, with the search for lower states, in our DFT code, 10 runs (169 atoms): 37 to 52 s each on one H200.", "HSE06 saddle search and single point, in our DFT code, 5 runs (169 atoms): 25 to 35 s each on one H200.", "r²SCAN relaxation and single point, in our DFT code, 5 runs (169 atoms): 191 to 275 s each on 8 vCPUs (AMD EPYC).", "HSE06 relaxation and single point, in our DFT code, 4 runs (169 atoms): 20 to 24 s each on one H200.", "the whole cell's rough r²SCAN force constants, by finite differences, in our DFT code, 7 runs (169 atoms): 170 to 259 s each on one H200.", "HSE06 relaxation and single point, in our DFT code (169 atoms): 28 s on one H100.", "the whole cell's rough r²SCAN force constants, by finite differences, in our DFT code (169 atoms): 226 s on one H100.", "single points in r²SCAN, HSE06, DD-PBE0, HISS, with the search for lower states, in our DFT code, 2 runs (169 atoms): 43 to 55 s each on one H100."]}